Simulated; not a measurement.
{"title": "Diffusion of Ge through ZrC, by Zr vacancies", "series": ["Ge in conducting carbides, on a metal's site", "Guests in ZrC, on the Zr site"], "method": "Plane-wave PAW DFT in our DFT code, in a neutral periodic cell of the ideal crystal, of fixed size, at 0 K, with no zero-point energy or spin–orbit coupling. The learned potentials PET-MAD-S 1.6 and PET-OMat-S 1.0 proposed starting structures, and give none of the values. r²SCAN relaxed them with quicker settings: a 2×2×2 k-mesh, a smearing of 0.2 eV, coarser grids, larger cores for a host's late metals, and plane waves that fade out around 390 eV. r²SCAN's energies are single points at those structures, on a 5×5×5 mesh (interpolated from a coarser one) with that cutoff at 390 eV and a search for lower electronic and magnetic states, and are extrapolated from a smearing of 0.1 eV to none. PBEsol, RPBE and optB86b-vdW gave single points on the coarse mesh, with spin only where r²SCAN has moments and with those structures stretched to each one's own lattice, and take r²SCAN's correction for the mesh.", "search": "As the barrier was high, each potential led a search of its own. In the one that is kept, the potential found 159 forms and tried 466 paths between them. Over both, r²SCAN made 121 relaxations, screened the saddles that could matter by single points, and made 98 climbing-image elastic bands, from bent starts. No saddle's vibrations were calculated. The search allows one vacancy, within 6.0 Å of the guest, and at most one host atom on a wrong site, so it leaves out clusters of vacancies. This is diffusion through the perfect lattice, while in a real film grain boundaries are often much faster.", "definitions": "The migration barrier is the highest saddle of the lowest path found on which the guest can travel without end, over the defect's lowest form. The pair has to travel as a whole, so the vacancy must also get round the guest, or leave it and come back. A binding energy is positive where the two attract. The activation energies are the highest saddle over the lone guest on its site, with and without the cost of making the vacancy, and hold at low temperature while few guests are paired. But where a vacancy costs less than the binding energy, most guests on these sites are paired in equilibrium, so the one with equilibrium vacancies counts from the pair, and equals the migration barrier. Clusters aren't allowed for. A guest that prefers another sort of site has to pay that difference too. A removed host atom goes to a reservoir at either of two limits. Each is where the host meets that pure element (hexagonal close-packed Zr; diamond) or, if that comes first, where the other element's vacancies cost nothing. Each method has its own limits, which are named as in r²SCAN. These are outer bounds, which ignore antisites, the host's other compounds and any that the guest would form. A relaxation volume is by how much the defect would swell a free crystal, and directions are on the conventional cell's three axes.", "known_errors": "Against measurements, the main method's activation energies with equilibrium vacancies, taken at a pure element's chemical potential or midway between the two and not at these records' narrower limits, were 51% off on average (2.25 eV, and at worst 101% too high, for Mo in MoSi₂) for 10 cases in TiC, ZrC, NbC, NiAl, MoSi₂, TiSi₂, CoSi₂ and TiN, and 9 were too high. That misses our mark for the values. The other functionals erred alike. The cell's size and the search's limits explain a part. The rest, which wasn't tested, is probably that real samples are off stoichiometry, and diffuse by clusters of defects or along boundaries. So diffusion in a real film may be many decades faster. The barrier wasn't checked apart from the other terms. In tests, a final mesh 1.6 times as dense moved 9 barriers by 0.01 eV on average (0.4% of their size, and 0.03 eV at most), and 21 vacancies' formation energies by 0.03 eV on average (1.4% of their size, and 0.13 eV at most). Cells of twice the size moved 14 barriers by 0.09 eV on average (3.0% of their size, and 0.39 eV at most), and 12 vacancies' formation energies by 0.07 eV on average (2.3% of their size, and 0.29 eV at most). VASP in our DFT code's place moved 7 barriers by 0.01 eV on average (0.3% of their size, and 0.02 eV at most), and 4 vacancies' formation energies by 0.01 eV on average (0.3% of their size, and 0.02 eV at most). The search can miss a lower path or form. Of 53 routes that a test searched again, twice as hard and with other potentials, 4 ended with a saddle or a resting form over 0.1 eV lower, and 2 with one that much higher, by up to 23% of the barrier. Binding energies are less sure in proportion. The denser mesh moved 7 of them by 0.03 eV on average (9% of their size, and 0.06 eV at most), and the larger cells moved 10 by 0.04 eV (10%, and 0.14 eV at most).", "host": {"name": "ZrC", "structure": "rock salt", "space_group": "Fm-3m (225)", "r²SCAN lattice constants, Å": [4.712, 4.712, 4.712], "r²SCAN bulk modulus, GPa": 230, "supercell": "128 sites, at least 13.33 Å from their images", "formation energy, eV per atom": {"r²SCAN": -1.06, "RPBE": -0.92, "optB86b-vdW": -0.99}, "r²SCAN mean Bader charges, e": {"Zr": 2.0, "C": -2.0}, "r²SCAN chemical potentials, in eV from the pure elements'": {"Zr-rich (where C vacancies cost nothing)": {"Zr": -0.98, "C": -1.14}, "C-rich": {"Zr": -2.13, "C": 0.0}}}, "values": {"migration barrier, eV": {"r²SCAN": 4.41, "RPBE": 4.22, "optB86b-vdW": 4.59}, "vacancy's formation energy, eV": {"against pure Zr": {"r²SCAN": 8.07, "RPBE": 7.06, "optB86b-vdW": 8.17}, "Zr-rich (where C vacancies cost nothing)": {"r²SCAN": 7.08, "RPBE": 6.09, "optB86b-vdW": 7.38}, "C-rich": {"r²SCAN": 5.94, "RPBE": 5.21, "optB86b-vdW": 6.19}}, "activation energy with equilibrium vacancies, eV": {"Zr-rich (where C vacancies cost nothing)": {"r²SCAN": 8.99, "RPBE": 7.89, "optB86b-vdW": 9.31}, "C-rich": {"r²SCAN": 7.84, "RPBE": 7.01, "optB86b-vdW": 8.13}}, "the lone vacancy": "It rebuilds itself, which gains 1.78 eV in r²SCAN with the quicker settings. Empty or shared sites: Zr, C, C. An atom of C lies off the sites, 1.35 Å from an atom of C. An atom of C lies off the sites, 1.35 Å from an atom of C.", "binding energy of the lowest pair, eV": {"r²SCAN": 2.5, "RPBE": 2.42}, "the path's highest hop that moves the guest": {"in which": "an atom of C moves 1.99 Å and the guest moves 1.07 Å", "its top over the lowest pair, eV": {"r²SCAN": 2.38, "RPBE": 2.49, "optB86b-vdW": 2.51}}, "directions": "That barrier is for travel in all three dimensions."}, "rates": {"about": "Each is log₁₀ of a rate in s⁻¹, as ν exp(−E/kT) with that functional's energy. ν is 3.7 THz, the frequency in a sine-shaped well of the limiting hop's r²SCAN height, length and mass. That leaves out the entropy and the number of equivalent hops, which can add two or more decades, and an error of 0.1 eV is 0.75 decades at 400 °C.", "one pair's passages over the highest saddle": {"100 °C": {"r²SCAN": -46.9, "RPBE": -44.4, "optB86b-vdW": -49.4}, "400 °C": {"r²SCAN": -20.4, "RPBE": -19.0, "optB86b-vdW": -21.8}, "800 °C": {"r²SCAN": -8.1, "RPBE": -7.2, "optB86b-vdW": -9.0}}}, "the lowest form, in r²SCAN": {"form": "The guest is on a site of Zr, 0.35 Å from its centre. Empty or shared sites: C (2.6 Å from the guest), C (2.6 Å from the guest), Zr (3.6 Å from the guest). An atom of C (4.3 Å from the guest) lies off the sites, 1.46 Å from an atom of C. An atom of C (4.3 Å from the guest) lies off the sites, 1.46 Å from an atom of C.", "guest's nearest atoms' distances, Å": {"C": [2.12, 2.12, 2.18, 2.68]}, "guest's Bader charge, e": 0.66, "guest's Bader volume, Å³": 18.5, "guest's moment, μB": 0.0, "relaxation volume, Å³": -4.3, "atoms around the guest (x y z from it, Å)": "C 0.19 0.20 2.10; C 0.20 -2.10 -0.20; C -2.16 0.19 -0.20; C 2.66 0.22 -0.21; Zr 0.21 -2.14 2.14; Zr -2.17 -2.17 -0.19; Zr -2.18 0.20 2.17; Zr 2.59 0.20 2.14; Zr -2.21 2.53 -0.20; Zr 2.59 -2.14 -0.20; Zr -2.22 0.17 -2.55; Zr 0.21 2.54 2.25; Zr 0.21 -2.25 -2.54"}, "the highest saddle, in r²SCAN": {"on a hop in which": "an atom of Zr moves 2.33 Å", "guest's nearest atoms' distances, Å": {"C": [1.96, 2.05, 2.05]}, "guest's Bader charge, e": 0.5, "guest's Bader volume, Å³": 15.6, "guest's moment, μB": 0.0, "relaxation volume, Å³": 5.4, "atoms around the guest (x y z from it, Å)": "C 0.96 1.40 -0.96; C 0.37 0.35 1.99; C -1.99 0.35 -0.37; C 0.48 2.68 -0.48; Zr 0.34 -2.00 2.03; Zr -2.03 -2.00 -0.34; Zr -2.02 0.38 2.02; Zr 1.36 -2.26 -1.37; C -1.96 -1.99 1.95; Zr 0.38 2.72 2.02; Zr -2.02 2.72 -0.38; C -1.14 -1.84 -2.66; Zr 2.73 0.42 2.06; Zr -2.07 0.43 -2.72; C 2.66 -1.86 1.17"}, "path": {"about": "Energies here are r²SCAN's with the quicker settings, over form A, which is the lowest with the final ones. These hops can be repeated without end, and each round advances the guest by 1.67 Å along [1 0 1] on average.", "forms": {"A": {"energy, eV": 0.0, "form": "The guest is on a site of Zr, 0.35 Å from its centre. Empty or shared sites: C (2.6 Å from the guest), C (2.6 Å from the guest), Zr (3.6 Å from the guest). An atom of C (4.3 Å from the guest) lies off the sites, 1.46 Å from an atom of C. An atom of C (4.3 Å from the guest) lies off the sites, 1.46 Å from an atom of C."}, "B": {"energy, eV": 0.25, "form": "The guest is on a site of Zr, 0.36 Å from its centre. Empty or shared sites: C (2.5 Å from the guest), C (2.6 Å from the guest), Zr (3.6 Å from the guest). An atom of C (4.2 Å from the guest) lies off the sites, 1.39 Å from an atom of C. An atom of C (4.3 Å from the guest) lies off the sites, 1.47 Å from an atom of C."}, "C": {"energy, eV": 0.31, "form": "The guest is on a site of Zr, 0.38 Å from its centre. Empty or shared sites: C (2.6 Å from the guest), C (2.6 Å from the guest), Zr (3.6 Å from the guest), C (4.5 Å from the guest). An atom of C (3.8 Å from the guest) lies off the sites, 1.43 Å from an atom of C. An atom of C (4.2 Å from the guest) lies off the sites, 1.41 Å from an atom of C. An atom of C (4.2 Å from the guest) lies off the sites, 1.4 Å from an atom of C."}, "D": {"energy, eV": 1.46, "form": "The guest is on a site of Zr, 0.45 Å from its centre. Empty or shared sites: C (2.6 Å from the guest), Zr (3.7 Å from the guest), C (4.5 Å from the guest). An atom of C (3.2 Å from the guest) lies off the sites, 1.31 Å from an atom of C. An atom of C (4.0 Å from the guest) lies off the sites, 1.38 Å from an atom of C."}, "E": {"energy, eV": 1.22, "form": "The guest is on a site of Zr, 0.42 Å from its centre. Empty or shared sites: C (2.6 Å from the guest), Zr (3.3 Å from the guest). An atom of C (4.1 Å from the guest) lies off the sites, 1.34 Å from an atom of C."}, "F": {"energy, eV": 1.33, "form": "The guest is on a site of Zr, 0.42 Å from its centre. Empty or shared sites: C (2.6 Å from the guest), Zr (3.3 Å from the guest). An atom of C (4.5 Å from the guest) lies off the sites, 1.34 Å from an atom of C."}, "G": {"energy, eV": 1.71, "form": "The guest is on a site of Zr, 0.42 Å from its centre. Empty or shared sites: C (2.6 Å from the guest), Zr (3.3 Å from the guest). An atom of C (4.3 Å from the guest) lies off the sites, 1.52 Å from an atom of C."}, "H": {"energy, eV": 1.38, "form": "The guest is on a site of Zr, 0.43 Å from its centre. Empty or shared sites: C (2.6 Å from the guest), Zr (3.3 Å from the guest). An atom of C (4.0 Å from the guest) lies off the sites, 1.34 Å from an atom of C."}, "I": {"energy, eV": 0.16, "form": "The guest is on a site of Zr, 0.69 Å from its centre. Empty or shared sites: C (1.9 Å from the guest), C (2.8 Å from the guest), Zr (3.3 Å from the guest). An atom of C (1.9 Å from the guest) lies off the sites, 1.38 Å from an atom of C. An atom of C (4.2 Å from the guest) lies off the sites, 1.34 Å from an atom of C."}, "J": {"energy, eV": 2.96, "form": "The guest is on a site of Zr, 0.65 Å from its centre. Empty or shared sites: C (2.0 Å from the guest), C (2.7 Å from the guest), C (2.8 Å from the guest), Zr (3.4 Å from the guest). An atom of C (2.0 Å from the guest) lies off the sites, 1.45 Å from an atom of C. An atom of C (4.1 Å from the guest) lies off the sites, 1.34 Å from an atom of C. An atom of C (4.2 Å from the guest) lies off the sites, 1.37 Å from an atom of C."}, "K": {"energy, eV": 2.92, "form": "The guest is on a site of Zr, 0.63 Å from its centre. Empty or shared sites: C (2.0 Å from the guest), C (2.7 Å from the guest), C (2.8 Å from the guest), Zr (3.4 Å from the guest). An atom of C (2.0 Å from the guest) lies off the sites, 1.45 Å from an atom of C. An atom of C (3.9 Å from the guest) lies off the sites, 1.54 Å from an atom of C. An atom of C (4.1 Å from the guest) lies off the sites, 1.34 Å from an atom of C."}}, "hops": [{"from": "A", "to": "B", "in which": "an atom of C moves 0.91 Å", "top, eV": 0.61}, {"from": "B", "to": "C", "in which": "an atom of C moves 0.92 Å and an atom of C moves 0.88 Å", "top, eV": 1.19}, {"from": "C", "to": "D", "in which": "an atom of C moves 1.79 Å and an atom of C moves 1.07 Å", "top, eV": 1.99}, {"from": "D", "to": "E", "in which": "an atom of C moves 1.82 Å", "top, eV": 2.54}, {"from": "E", "to": "F", "in which": "an atom of C moves 1.31 Å", "top, eV": 1.91}, {"from": "F", "to": "G", "in which": "an atom of C moves 0.75 Å", "top, eV": 1.91}, {"from": "G", "to": "H", "in which": "an atom of C moves 0.73 Å and an atom of C moves 0.61 Å", "top, eV": 1.93}, {"from": "H", "to": "I", "in which": "an atom of C moves 1.99 Å and the guest moves 1.07 Å", "top, eV": 2.37}, {"from": "I", "to": "J", "in which": "an atom of C moves 2.02 Å", "top, eV": 3.9}, {"from": "J", "to": "K", "in which": "an atom of C moves 1.03 Å", "top, eV": 3.26}, {"from": "K", "to": "K", "in which": "an atom of Zr moves 2.33 Å", "top, eV": 4.29}, {"from": "K", "to": "J", "in which": "an atom of C moves 1.03 Å", "top, eV": 3.26}, {"from": "J", "to": "I", "in which": "an atom of C moves 2.02 Å", "top, eV": 3.9}, {"from": "I", "to": "I", "in which": "the guest moves 3.19 Å", "top, eV": 1.48}, {"from": "I", "to": "H", "in which": "an atom of C moves 1.99 Å and the guest moves 1.07 Å", "top, eV": 2.37}, {"from": "H", "to": "G", "in which": "an atom of C moves 0.73 Å and an atom of C moves 0.61 Å", "top, eV": 1.93}, {"from": "G", "to": "F", "in which": "an atom of C moves 0.75 Å", "top, eV": 1.91}, {"from": "F", "to": "E", "in which": "an atom of C moves 1.31 Å", "top, eV": 1.91}, {"from": "E", "to": "D", "in which": "an atom of C moves 1.82 Å", "top, eV": 2.54}, {"from": "D", "to": "C", "in which": "an atom of C moves 1.79 Å and an atom of C moves 1.07 Å", "top, eV": 1.99}, {"from": "C", "to": "B", "in which": "an atom of C moves 0.92 Å and an atom of C moves 0.88 Å", "top, eV": 1.19}, {"from": "B", "to": "A", "in which": "an atom of C moves 0.91 Å", "top, eV": 0.61}]}, "run_times": ["r²SCAN relaxation of the perfect supercell, in our DFT code (128 atoms): 56 s on 16 vCPUs (AMD EPYC).", "r²SCAN single points at the full cutoff, on the fine mesh with a search for lower electronic states, and on the coarse mesh, in our DFT code (128 atoms): 667 s on 16 vCPUs (AMD EPYC).", "single points in PBEsol, RPBE, optB86b-vdW, in our DFT code (128 atoms): 83 s on 8 vCPUs (AMD EPYC).", "relaxations of a reference crystal or molecule in each functional, in our DFT code, 8 runs (2 to 8 atoms): 4 to 17 s each on 8 vCPUs (AMD EPYC).", "a search for forms and paths with the learned potential PET-OMat-S 1.0, which only proposes structures (127 atoms): 5,192 s on 8 vCPUs (Intel Xeon).", "a stretch of the search for the lowest path, which is many r²SCAN relaxations and elastic bands, in our DFT code, 2 runs (127 atoms): 1,032 to 1,961 s each on one H100.", "a search for forms and paths with the learned potential PET-MAD-S 1.6, which only proposes structures (127 atoms): 14,534 s on 8 vCPUs (AMD EPYC 9755).", "r²SCAN single points at the full cutoff, on the fine mesh with a search for lower electronic states, and on the coarse mesh, in our DFT code, 5 runs (127 to 128 atoms): 30 to 55 s each on one H100.", "single points in PBEsol, RPBE, optB86b-vdW, in our DFT code, 3 runs (127 to 128 atoms): 12 to 18 s each on one H100.", "a search for single sites' forms with the learned potential PET-OMat-S 1.0, which only proposes structures, 2 runs (127 to 128 atoms): 113 to 346 s each on 4 vCPUs (AMD EPYC).", "r²SCAN relaxations of one site, in our DFT code, 2 runs (127 to 128 atoms): 144 to 669 s each on 8 vCPUs (AMD EPYC, AMD EPYC 9755)."]}